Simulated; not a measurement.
{"formula": "KYPuCl6", "space_group": "P-31c", "property": "magnetic ground state among collinear orders", "method": {"name": "r²SCAN+rVV10", "program": "dft", "known_error": "On compounds of Ce, Yb and the actinides in our tests, it told rightly whether a magnet has a net moment or is an antiferromagnet in 29 of 41, and gave moments to 30 of 43 that have no magnetic order."}, "notes": ["The moments are spins alone, and a site's is that within a sphere whose radius is about 0.4 of its atom's shortest bond.", "The values with spin–orbit coupling rest on a further run, with no atom moved and the spins started along c. All the others leave it out. A small change in an actinide's spin doesn't show that the coupling matters little.", "A partly filled 5f shell has several states in r²SCAN, and a calculation can end in one that is up to 0.1 eV per atom above the lowest, with another gap and another ranking of the magnetic orders.", "The moments on plutonium are the spins alone, without the orbital moment, which opposes the spin and is usually as large or larger. The real moments on plutonium, and their order, may be quite different, or they may vanish. With five 5f electrons plutonium's real moment is about 1 μB at most, and with six it is zero, so a larger spin here doesn't mean a larger real moment.", "r²SCAN puts the filled 5f levels of plutonium too high and the empty ones too low, so the real gap may be much wider than r²SCAN's, as it was by 1.5 to 2 eV in our tests of three dioxides.", "The ground state's two gaps alone don't show whether spin–orbit coupling has inverted the bands.", "With spin–orbit coupling a gap in r²SCAN+rVV10 is usually too narrow, unless the bands are inverted, so it needn't be nearer the real one than the gap without."], "caution": "Some of these results are doubtful; see the notes after them.", "values": {"magnetic_order": "ferromagnetic", "kind_of_order_is_decided_in_this_method": false, "net_moment_μB_per_formula_unit": 6.0, "magnetisation_T": 0.25, "site_moments_μB": {"Y": 0.06, "Pu": 5.37}, "with_spin_orbit": {"sizes_of_spin_moments_μB": {"Pu": 5.19}, "net_spin_moment_μB_per_formula_unit": 5.86}, "without_it_on_the_same_k_points": {"sizes_of_spin_moments_μB": {"Pu": 5.37}, "net_spin_moment_μB_per_formula_unit": 6.0}, "list_of_orders": [{"order": "parallel spins", "energy_meV_per_magnetic_atom": 0}, {"order": "spins opposed in none of the Pu–Pu pairs at 7.17 Å and half at 7.56 Å", "energy_meV_per_magnetic_atom": 0.2}, {"order": "spins opposed in none of the Pu–Pu pairs at 7.17 Å and all at 7.56 Å", "energy_meV_per_magnetic_atom": 0.4}, {"order": "spins opposed in 2/3 of the Pu–Pu pairs at 7.17 Å and 1/3 at 7.56 Å", "energy_meV_per_magnetic_atom": 1.5}]}, "structure": {"cell": {"a": 7.172, "c": 12.645}, "sites": [["K", "2b", 0, 0, 0], ["Y", "2c", "1/3", "2/3", 0.25], ["Pu", "2d", "2/3", "1/3", 0.25], ["Cl", "12i", 0.0201, 0.3734, 0.1307]], "relaxed_in": "r²SCAN+rVV10", "starting_structure": "a calculated one from the Alexandria database"}, "ground_state": {"method": "r²SCAN+rVV10", "program": "dft", "energy_above_hull_meV_per_atom": 58}, "notes_on_the_results": {"notes": ["By their coarse meshes of k-points, the list's energies can be several meV off.", "The magnetic order is undecided, since the lowest states are too close to rank with confidence. One of them has opposed spins and no net moment, and the values are for another. The spins lie 7.2 Å or more apart and hardly couple, so they would be paramagnetic at all but the lowest temperatures.", "This is the lowest state found from 11 collinear starts. The list's distances and energies, per Pu, are from rougher runs with fewer k-points, on the structure relaxed from parallel spins. The list leaves out further states, from +1.5 up."]}}